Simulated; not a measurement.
{"formula": "Sr4Nb5O15", "space_group": "C2/m", "property": "plasma frequency and Fermi velocity", "method": {"name": "r²SCAN", "program": "The DFT code and BoltzTraP2 26.3.1", "known_error": "In our tests on 28 metals, its plasma frequencies missed the measured ones by 13% in the median and were mostly too high, most of all in the magnets Fe and FeSn, at 1.7 and 2.6 times the measured."}, "notes": ["BoltzTraP2 interpolated the bands from 516 irreducible k-points. The sums over the Fermi surface are at 300 K, without spin–orbit coupling. The plasma frequency is Drude's, unscreened. All electrons are taken to have one mean free path λ, which isn't calculated. Correlations that make electrons heavier are left out."], "structure": {"cell": {"a": 16.985, "b": 5.665, "c": 6.941, "beta": 105.77}, "sites": [["Sr", "4i", 0.197, 0, 0.3015], ["Sr", "4i", 0.4023, 0, 0.1082], ["Nb", "2a", 0, 0, 0], ["Nb", "4i", 0.1984, 0, 0.7963], ["Nb", "4i", 0.4021, 0, 0.6005], ["O", "2d", 0, 0.5, 0.5], ["O", "4e", 0.25, 0.25, 0], ["O", "4i", 0.1024, 0, 0.9078], ["O", "4i", 0.3007, 0, 0.7038], ["O", "8j", 0.0514, 0.2561, 0.1923], ["O", "8j", 0.1549, 0.256, 0.601]], "relaxed_in": "r²SCAN", "starting_structure": "a calculated one from the Materials Project"}, "values": {"plasma_frequency_eV": 3.67, "rms_fermi_velocity_1e5_m_per_s": 5.84, "resistivity_times_mean_free_path_1e-16_ohm_m2": 21.7, "lowest_plasma_frequency_eV": 3.59, "highest_plasma_frequency_eV": 3.73, "resistivity_times_mean_free_path_along_best_axis_1e-16_ohm_m2": 20.8, "resistivity_times_mean_free_path_along_worst_axis_1e-16_ohm_m2": 22.7}, "ground_state": {"method": "r²SCAN", "program": "dft", "energy_above_hull_meV_per_atom": 1, "magnetic_order": "none"}, "notes_on_the_results": {"notes": ["The plasma frequency is 3.73 eV along b, 3.69 at 16° from [10−1] and 3.59 at 31° from [101], with a root mean square of 3.67. On their own k-mesh, these sums have 0.20 states per eV and atom at the Fermi level.", "The resistivity times λ is 20.8 × 10⁻¹⁶ Ω m² along b, 21.8 at 2° from [10−1] and 22.7 at 22° from the normal to the ab plane, with a harmonic mean of 21.7.", "The remaining notes are on the crystal's structure and ground state.", "The ground state's Fermi level lies about 0.8 eV above a gap of about 2.6 eV, with 3 electrons between them for every 24 atoms."]}, "run_times": {"this_property": ["r²SCAN single point with band energies, 5 runs (24 atoms, 162 k-points): from 19 s (bands at 72 k-points) to 45 s (bands at 516 k-points) on 16 vCPUs (AMD EPYC), summing to 2.9 min.", "BoltzTraP2, band interpolation and Boltzmann transport, 3 runs (24 atoms, 6 bands): from 3 s (72 irreducible k-points) to 5 s (516 irreducible k-points) on 4 vCPUs (AMD EPYC), summing to 11 s.", "Together these used 47 vCPU-minutes."]}}